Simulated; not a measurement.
{"formula": "Zr4GaC3", "space_group": "P6_3/mmc", "property": "relaxed structure and formation energy", "method": {"name": "r²SCAN", "program": "dft", "known_error": "On alloys and other crystals with few anions or none in our tests, it missed measured formation enthalpies by 0.05 eV per atom and volumes by 1.5% on average. Its competing phases and elements may have used any of our builds. Put on one zero, their energies agreed within 0.13 meV per atom in nine of ten, but about one magnetic run in fifty ended in another state."}, "notes": ["A learned potential took the relaxation's first steps, and DFT finished it. No distortion of lower symmetry was looked for, except any that an order of spins or orbitals brings, so the crystal may be unstable against one.", "The hull is built from a list of measured and predicted phases of these elements, in the same method. Most of those were relaxed by a learned potential and then loosely by DFT, which in a few left the potential's cell as it was.", "In our tests the cohesive energies of 22 transition metals missed by 0.4 eV per atom on average, and a compound carries its elements' errors in proportion.", "The states at the Fermi level are averaged over about 0.1 eV.", "A label such as Zr1 counts that element's sites, in the structure's order.", "The formation energy is relative to ω-Zr (lower in r²SCAN than its usual form), α-Ga and graphite.", "Our list of phases has no other structure of this formula, so none was compared."], "values": {"formation_energy_eV_per_atom": -0.941, "energy_above_hull_meV_per_atom": 0, "cohesive_energy_eV_per_atom": 7.0, "band_gap_eV": 0.0, "states_at_fermi_level_per_eV_per_atom": 0.18, "unenhanced_sommerfeld_coefficient_mJ_per_K2_per_mol_of_atoms": 0.42, "density_g_per_cm3": 6.48, "volume_Å3_per_atom": 15.07, "magnetic_order": "none", "dimensions_of_bonding": 3, "is_polar": false, "nearest_neighbours_Å": {"Zr–C": 2.26, "Zr–Ga": 2.97}, "neighbours": {"Zr1": "3 C at 2.26 Å, 3 Ga at 2.97 Å and 9 Zr (3 at 3.27 and 6 at 3.35 Å)", "Zr2": "6 C (3 at 2.34 and 3 at 2.43 Å) and 12 Zr (3 at 3.26, 3 at 3.27 and 6 at 3.35 Å) [ZrC₆ octahedron]", "Ga": "6 Zr at 2.97 Å", "C1": "6 Zr at 2.34 Å", "C2": "6 Zr (3 at 2.26 and 3 at 2.43 Å)"}, "shortest_distances_of_other_pairs_Å": {"Ga–Ga": 3.35}, "lowest_mixture_of_other_formulas": [{"formula": "Zr3GaC2", "space_group": "P6_3/mmc", "share_of_atoms": 0.75, "formation_energy_eV_per_atom": -0.917, "structure_is_from": "Alexandria"}, {"formula": "ZrC", "space_group": "Fm-3m", "share_of_atoms": 0.25, "formation_energy_eV_per_atom": -1.003, "structure_is_from": "the Materials Project"}], "energy_above_that_mixture_meV_per_atom": -3}, "structure": {"cell": {"a": 3.348, "c": 24.834}, "sites": [["Zr", "4e", 0, 0, 0.159], ["Zr", "4f", "1/3", "2/3", 0.0529], ["Ga", "2c", "1/3", "2/3", 0.25], ["C", "2a", 0, 0, 0], ["C", "4f", "1/3", "2/3", 0.612]], "relaxed_in": "r²SCAN", "before_relaxation": {"source": "a calculated one, made by putting other elements into a structure from the Materials Project or the Crystallography Open Database and relaxing it with the learned potential PET-OMat", "space_group": "P6_3/mmc", "cell": {"a": 3.342, "c": 24.975}, "sites": [["Zr", "4e", 0, 0, 0.1584], ["Zr", "4f", "1/3", "2/3", 0.0526], ["Ga", "2c", "1/3", "2/3", 0.25], ["C", "2a", 0, 0, 0], ["C", "4f", "1/3", "2/3", 0.6113]]}}, "notes_on_the_results": {"notes": ["Through its 3 C, Zr1 shares edges with 3 Zr, and corners with 9 Zr (Zr–C–Zr 96 to 174°). Through its 6 C, Zr2 shares edges with 12 Zr, and corners with 6 Zr (Zr–C–Zr 174 to 180°). That count leaves out Ga.", "The relaxed crystal is itself among the listed phases, one from OQMD.", "No lower state came from starting with parallel spins."]}, "run_times": {"relaxation_and_ground_state": ["The learned potential PET-MAD, first guess at the structure, which DFT may not use (16 atoms): 12 s on 4 vCPUs (AMD EPYC).", "r²SCAN single point, 5 runs (16 atoms): from 10 s (49 k-points, spin-polarised) to 24 s (450 k-points) on 4 vCPUs (AMD EPYC), summing to 90 s.", "r²SCAN relaxation (16 atoms, 242 k-points, 5 steps): 10 s on 16 vCPUs (AMD EPYC).", "r²SCAN single point with band energies (16 atoms, 288 k-points, bands at 106 k-points): 13 s on 16 vCPUs (AMD EPYC).", "Together these used 13 vCPU-minutes."]}}